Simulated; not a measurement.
{"formula": "Cr3N2", "space_group": "R-3c", "property": "orbital make-up of the electronic states", "method": {"name": "r²SCAN, with Löwdin's projections of the states", "program": "our DFT code", "known_error": "In our tests on 61 crystals, our DFT code and VASP agreed within 0.05 eV on a centre and 1 point on a share nine times in ten, but another choice of orbitals often changes a share by 10 to 60% of itself, and typically moves a centre by 0.1 eV, or by 0.3 for an early metal's d and 0.7 for a metal's p."}, "notes": ["Our DFT code projects the states on free atoms' orbitals, made orthogonal by Löwdin's method, and our own script averages over energy, so counts and shares are approximate.", "A shell's centre is the mean energy of the middle 80% of its filled states, over all its element's atoms, and its marks are the means around their 10% and 90% points. Its count includes its share of the bonds, so a formally empty shell has one too.", "What a shell has below the lowest energy that is counted, as in the 2s bands of N, O and F, is left out, so its count can be short.", "Energies are from the Fermi level, and states are counted down to −12 eV. A shell may have gaps between its marks, so its centre is a mean and needn't be a level. Weight in a distant band can pull a mark far out, and the centre too.", "Densities of states are of both spins, and are converged to about 5%, except beside narrow peaks and in dips. Those at the Fermi level are averaged over about 0.1 eV, so beside a steep edge they take in its tail.", "The rest of the states lies in shells that aren't named, such as most elements' outer s, or in no orbital, as between the atoms. Most metals' empty p shells aren't projected on, so their neighbours' counts and shares take in part of that weight.", "The remaining notes are on the crystal's structure and ground state.", "r²SCAN can give a metal moments that are too large, or that the real one lacks, and can choose the wrong order.", "r²SCAN puts the magnetic metals Cr, Fe and Co too low in energy beside many of their compounds, so this crystal's energy above the hull may be too high."], "caution": "The crystal's structure or ground state is in some doubt; see the notes after the results.", "structure": {"cell": {"a": 4.866, "c": 14.393}, "sites": [["Cr", "18e", 0.3239, 0, 0.25], ["N", "12c", 0, 0, 0.1588]], "relaxed_in": "r²SCAN", "starting_structure": "a calculated one from the Alexandria database"}, "values": {"filled_shells": {"Cr 3d": {"electrons_per_atom": 4.7, "centre_eV": -2.66, "lower_mark_eV": -6.5, "upper_mark_eV": -0.5}, "N 2p": {"electrons_per_atom": 4.2, "centre_eV": -6.07, "lower_mark_eV": -7.7, "upper_mark_eV": -3.3}}, "states_at_the_fermi_level_per_eV_per_atom": 0.36, "mean_states_per_eV_per_atom_in_ranges_from_the_fermi_level": {"−1.5 to 0 eV": 0.71, "−0.3 to 0 eV": 0.44, "0 to 0.3 eV": 0.45, "0 to 1.5 eV": 0.63}, "shares_at_the_fermi_level_percent": {"Cr 3d": 85, "N 2p": 11, "the rest": 4}, "states_at_the_fermi_level_per_eV_per_atom_of_its_element": {"Cr 3d": 0.5, "N 2p": 0.096}}, "ground_state": {"method": "r²SCAN", "program": "our DFT code", "energy_above_hull_meV_per_atom": 233, "magnetic_order": "ferrimagnetic", "kind_of_order_is_decided_in_this_method": false}, "notes_on_the_results": {"notes": ["Within 1.5 eV of the Fermi level the density of states, per eV and atom and averaged over about 0.1 eV, is highest (0.89) at −0.65 eV. Within 1.5 eV of the Fermi level it is lowest (0.36) at the Fermi level.", "The remaining notes are on the crystal's structure and ground state.", "Another structure of this formula, one from the Materials Project in space group I4/mmm, lies 149 meV per atom below the crystal.", "The magnetic order is undecided, since the lowest states are too close to rank with confidence.", "A non-collinear magnetic order, of which none was calculated, is likely to be lower.", "In its magnetic order, a distortion strains the crystal by up to 1.7% and shifts atoms by up to 0.04 Å, which is averaged out in the structure that is given."]}, "run_times": {"this_property": ["Our DFT code, r²SCAN single point with density of states (10 atoms, 9×9×9 k-mesh, 16×16×16 k-mesh for the density of states, spin-polarised): 58 s on 16 vCPUs (AMD EPYC)."]}}